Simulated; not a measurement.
{"formula": "NaSn2VCl8", "space_group": "P2/m", "property": "effective masses", "method": {"name": "r²SCAN+U+rVV10 without spin–orbit coupling or phonons, as the bare bands' conductivity masses, averaged over each edge's carriers at 300 K", "program": "The DFT code and BoltzTraP2 26.3.1"}, "notes": ["A carrier's mass is the harmonic mean over directions.", "The distance to the next band is the least at one k-point, among the states within 0.1 eV of the edge.", "The moments are held in their order, which a real crystal may have lost at 300 K. Another order, even of nearly the same energy, can halve or double a heavy mass.", "Values are capped at 50 mₑ. A heavier mass is only rough, and the interpolation's noise can make it far too light.", "These masses can depend strongly on the U, and with the same U two codes differed by a quarter in one of our tests. Real carriers in such a crystal may hop as small polarons, which are left out.", "The remaining notes are on the crystal's structure and ground state.", "In our tests on five chlorides and bromides, the gap in r²SCAN with a U was up to 1.5 eV too narrow.", "r²SCAN+U+rVV10 can choose the wrong magnetic order, or give one to a crystal that really has none."], "caution": "Some of these results are doubtful; see the notes after them.", "values": {"electron_mass_mₑ": 6.8, "electron_masses_by_direction_mₑ": {"along c": 2.3, "normal to the bc plane": "over 50", "along b": "over 50"}, "electron_density_of_states_mass_mₑ": 7.6, "effective_density_of_conduction_states_at_300_K_per_cm3": 5.2e+20, "distance_to_the_next_conduction_band_of_its_spin_eV": 1.17, "hole_mass_mₑ": 1.3, "hole_masses_by_direction_mₑ": {"at 9° from the normal to the ab plane": 0.69, "along b": 2.1, "at 9° from a": 2.1}, "hole_density_of_states_mass_mₑ": 1.3, "effective_density_of_valence_states_at_300_K_per_cm3": 3.8e+19, "distance_to_the_next_valence_band_of_its_spin_eV": 0.19}, "structure": {"cell": {"a": 6.17, "b": 7.706, "c": 6.62, "beta": 93.14}, "sites": [["Na", "1a", 0, 0, 0], ["Sn", "2l", 0.5, 0.2636, 0.5], ["V", "1b", 0, 0.5, 0], ["Cl", "2m", 0.273, 0, 0.645], ["Cl", "2n", 0.1858, 0.5, 0.7005], ["Cl", "4o", 0.2383, 0.2729, 0.1355]], "relaxed_in": "r²SCAN+U+rVV10 (U = 1 eV on V)", "starting_structure": "a calculated one from the Alexandria database"}, "ground_state": {"method": "r²SCAN+U+rVV10", "program": "dft", "energy_above_hull_meV_per_atom": 62, "magnetic_order": "antiferromagnetic"}, "notes_on_the_results": {"notes": ["Electrons: 2.29 mₑ along c, 220 normal to the bc plane and 490 along b, with a harmonic mean of 6.78. Their density-of-states mass, with all bands and valleys, is 7.58 mₑ. At the edge's own wavevector, the next band of its spin lies 1.22 eV higher. Among the states within 0.1 eV of the edge, that vertical distance falls to about 1.17 eV.", "The gap of these bands, 1.08 eV, is well under HSE06's, 2.07, but HSE06 can overstate the gaps of such compounds, so either may be the nearer.", "The magnetic cell is twice as large as the crystal's primitive cell. That folds the bands, so the next band can be the same one, brought from another wavevector."], "on_the_method": {"known_error": "We have no test on magnets or on bands as narrow as its electrons', whose masses depend strongly on the functional and the U, and whose real carriers often hop as small polarons."}}, "run_times": {"this_property": ["r²SCAN+U+rVV10 single point with band energies, 5 runs (24 atoms, 63 k-points, spin-polarised): from 40 s (bands at 33 k-points) to 2.3 min (bands at 320 k-points) on 16 vCPUs, summing to 7.1 min.", "BoltzTraP2, band interpolation and Boltzmann transport (24 atoms, 8 bands, 462 irreducible k-points): 6 s on 4 vCPUs (AMD EPYC).", "Together these used 1.9 vCPU-hours."]}}